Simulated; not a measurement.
{"formula": "Ce3CdAlS7", "space_group": "P6_3", "property": "a calculation that gave no result", "of": {"calculation": "the electrons' response", "settings": {"functional": "hse06"}}, "method": {"name": "the electrons' response in HSE06, for the crystal as relaxed in r²SCAN", "program": "dft"}, "notes": ["The remaining notes are on the crystal's structure and ground state.", "r²SCAN leaves the 4f electron of trivalent Ce at the Fermi level, which can make an insulator a metal. A partly filled 4f shell has several states in r²SCAN, and a calculation can end in one that is up to 0.1 eV per atom above the lowest.", "r²SCAN can choose the wrong magnetic order, or give one to a crystal that really has none."], "caution": "The crystal's structure or ground state is in some doubt; see the notes after the results.", "structure": {"cell": {"a": 10.148, "c": 6.204}, "sites": [["Ce", "6c", 0.142, 0.3783, 0], ["Cd", "2a", 0, 0, 0.2911], ["Al", "2b", "1/3", "2/3", 0.421], ["S", "2b", "1/3", "2/3", 0.782], ["S", "6c", 0.0985, 0.2502, 0.556], ["S", "6c", 0.1018, 0.5809, 0.2712]], "relaxed_in": "r²SCAN", "starting_structure": "a calculated one from the Materials Project"}, "ground_state": {"method": "r²SCAN", "program": "dft", "energy_above_hull_meV_per_atom": 20, "magnetic_order": "ferromagnetic", "kind_of_order_is_decided_in_this_method": false}, "notes_on_the_results": {"notes": ["The hybrid's run starts from a semilocal one with whole bands filled, and that did not reach self-consistency, as can happen where it has no gap.", "The remaining notes are on the crystal's structure and ground state.", "The magnetic order is undecided, since the runs disagree on how the lowest states rank.", "Beside the open 4f shell of trivalent Ce, the gap in r²SCAN usually opens at the 4f levels, and one of this size was typically a third of HSE06's in our tests."]}, "run_times": {"this_calculation": ["HSE06 single point (24 atoms, 36 k-points, spin-polarised): 1.8 h on 16 vCPUs (Intel Xeon).", "HSE06 DFPT permittivity and Born charges with their ground state, with its SCF unconverged, 2 runs (24 atoms, 36 k-points, spin-polarised): 2.1 to 4.1 min each on 32 vCPUs.", "Together these used 32 vCPU-hours."]}}